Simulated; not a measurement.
{"subject": "A step of wet etching: the Hf–O bond of Hf(OH)₃–OZr(OH)₃, attacked in water by F⁻, with 3 further water molecules", "context": "The cluster is a free molecule that stands for one site of doped or mixed HfO₂, with no lattice to hold it. A metal starts with at most four neighbours here, fewer than it has in many solids, and so may react far more easily than its film. Its levels include its uptake of water, which is taken to be fast, so they aren't like for like with a nonmetal's. It can take up only the case's own few waters, which it shares with any second metal, so it may still have too few. The etchant is met in ammonium fluoride and buffered HF. Clusters and etchants are crossed systematically, so this needn't be a workable etch, and one step's rate isn't a film's etch rate.", "cluster_smiles": "[OH][Zr]([OH])([OH])[O:2][Hf:1]([OH])([OH])[OH]", "etchant_smiles": "[F-:3]", "numbered_atoms": "1 is the centre, 2 leaves it, and 3 or an atom like it attacks. Protons on N, O, S and halogens are free to move, so the names are of the starting forms.", "total_charge": -1, "method": {"search": "A learned potential (OrbMol-v2), with a correction for the solvent that we fitted to DFT, searched at random for the complexes, intermediates and saddles, with protons passing directly or by way of the other molecules. It kept only paths on which the named etchant breaks the named bond, though a water may bind the centre too, and which leave the cluster's other bonds whole. So an attack by another of the molecules, on another bond or on a capping group may be faster. It also left out structures with a further bridge to a metal, which can be much lower. Most of that search ran on a quicker network that we taught to copy the potential, which then refined the lowest. A second search tried more of the waters on each metal, and other ways of sharing them and their protons, at the minima and saddles of the likelier paths, and a third did so again at those that then seemed to decide the barrier. DFT converged those that seemed clearly lower, and ωB97M-V chose among them. B3LYP-D4 binds each of a metal's ligands about 10 kJ/mol more weakly than ωB97M-V. That, and its liking for H₃O⁺, were then allowed for in choosing those forms, the paths and the side wells. All structures are closed shells, so no path by way of radicals, or of the solid's own electrons and holes, was searched.", "structures_and_vibrations": "B3LYP-D4 in PySCF, in a C-PCM continuum of water with SMD's radii (but at least 2 Å for metals), then converged the lowest candidates, followed each saddle downhill to both its ends by relaxations in short steps, and gave the vibrations, by differences of its forces. Its basis is def2-SVP on H to F, and def2-TZVP on heavier atoms without the main groups' f functions, with diffuse functions on N, chalcogens and halogens. Every structure, vibration and energy here is from DFT or beyond. ", "energies": "Final energies are single points by PySCF, in the def2-TZVPD basis with density fitting, in SMD's continuum of water at 25 °C, with SMD18's radii for Br and I and at least 2 Å for each metal. Elements past Kr have def2's scalar-relativistic core potentials, and there is no other relativity, no spin–orbit coupling and no counterpoise correction. The second continuum is C-PCM, with 1.2 times the van der Waals radii (1.32 Å for H, and at least 2.4 Å for metals) and no surface tensions. The values in a vacuum are on the same structures. There most ions with two or more negative charges don't bind their last electrons, which only the basis holds in. CCSD(T) is a composite estimate of its basis limit in a vacuum, with ωB97M-V's solvation energy added: Hartree–Fock in quadruple zeta, MP2's correlation extrapolated from triple and quadruple zeta (both by PySCF), and Psi4's DLPNO-CCSD(T) less its local MP2 in triple zeta, with its normal cut-offs, but for a tight one on pairs and looser ones on triples. The bases are jun-cc-pV(n+d)Z for H, B to F and Al to Cl, cc-pwCVnZ for the d block, and aug-cc-pwCVnZ less its highest diffuse shell for the heavier p block, with core potentials from Cu on. The d block's outer cores and the heavier p block's d shells are correlated, and other cores are frozen. On 14 small reactions of ours, the local approximation was 0.014 eV (0.6% of their mean size) from canonical CCSD(T) on average, and at most 0.04 eV (3%), and bound every complex a little too weakly.", "charges_and_bond_orders": "Charges, Wiberg's bond orders (both in intrinsic atomic orbitals) and frontier levels are ωB97M-V's in SMD. Atoms are numbered by their lines in that point's own structure, and angles are in degrees.", "free_energies": "A free energy adds to each method's energy the zero-point and thermal terms of a rigid rotor and harmonic oscillator, with Grimme's free-rotor entropy for soft modes, at 1 mol/L. Each state is the lowest arrangement that was found for it, with no symmetry number or entropy of conformers, so values are for one bond. Changes of conformer and of hydrogen bonds, the moves of protons away from an intermediate's centre or within the reactants' and products' complexes, and a metal's uptake of water are all taken to be fast.", "barriers_and_rates": "The barrier is the largest rise in free energy along the path, from the separate reactants, their complex, or any intermediate that is reached before that rise's top. B3LYP-D4, with estimated thermal terms, judges which minima off the path are so reached. But where such a minimum seemed deep enough to raise the barrier, and its way in lay within about 30 kJ/mol of that top, ωB97M-V at 25 °C settles it for all methods. Every method's barrier is along the path that is lowest by ωB97M-V, which needn't be its own lowest. Rates are Eyring's, with no tunnelling or recrossing. The continuum is that of pure water at 25 °C at every temperature, which is a rough stand-in for a hot or concentrated bath, and its own entropy is counted in the energy. Bringing molecules together costs a gas's entropy here, so a barrier from the separate reactants probably grows too fast with temperature, by roughly 15 kJ/mol in 100 K, and these rates give no reliable activation energy."}, "known_errors": "These calculations missed their check against measurements, in every method. On 31 measured rates of molecules in water, ωB97M-V's barriers are 13 kJ/mol (17%) off on average, which is over a hundredfold in rate. It orders 49 of 53 clearly different pairs of molecules' rates rightly, but its differences are about as far off as the measured ones are large. Against 19 etch rates of Si, Ge and their compounds, each taken as one site's barrier, it's 27 kJ/mol (30%) off, and orders only 16 of 21 clear pairs rightly, so it doesn't predict selectivities. Its 22 activation energies are 30 kJ/mol (51%) too low on average. No molecule tested an oxidation, fluoride's attack on Si, or any bond of Si or Ge but Si–O, and nothing tested HfO₂, ZrO₂, a low-k film or any III–V compound but AlN. For metals, ωB97M-V's barriers are 15 kJ/mol (29%) too low on average for eight exchanges on dissolved Al and Ga. Against nine etch rates of metals' oxides they are 44 (54%) too low, and order only 8 of 14 clear pairs rightly. In our own tests, three new searches in place of the one, with an earlier and less thorough way of following them up, moved 102 barriers by 4 kJ/mol (6%) on average, 13 of them by over 10, and by at most 26. Converging and vibrating the structures again in a triple-zeta basis on every atom moved 21 smaller cases' barriers by 1.2 kJ/mol (1.4%) on average, and by at most 4. The forces leave out the grid's response. Adding it, on a finer grid, moved 34 structures' free energies by 0.3 kJ/mol on average (0.4% of a typical barrier), and by at most 3.", "separate_reactants": {"about": "The zero of every level is the cluster alone at 1 mol/L, and the etchant together with its waters at 1 mol/L, each in the continuum. Its metal has taken up no more water there, so the other levels include any that it then binds.", "cluster": {"centre": "Hf6", "centre's_charge": 1.86, "centre's_neighbours": [{"atoms": "Hf6–O5", "group": "O(Zr), which leaves", "length_ang": 1.969, "bond_order": 0.92, "charge": -0.85, "hydrogen_bonds_accepted": 0}, {"atoms": "Hf6–O7", "group": "OH", "length_ang": 2.009, "bond_order": 0.8, "charge": -0.86, "hydrogen_bonds_accepted": 1, "angle_from_the_leaving_atom": 103}, {"atoms": "Hf6–O8", "group": "OH", "length_ang": 1.989, "bond_order": 0.87, "charge": -0.87, "hydrogen_bonds_accepted": 0, "angle_from_the_leaving_atom": 113}, {"atoms": "Hf6–O9", "group": "OH", "length_ang": 1.992, "bond_order": 0.86, "charge": -0.88, "hydrogen_bonds_accepted": 0, "angle_from_the_leaving_atom": 109}], "highest_filled_eV": -10.867, "lowest_empty_eV": 0.49}, "etchant_with_its_waters": {"molecules": "F⁻ + 3 H₂O", "highest_filled_eV": -11.043, "imaginary_modes_counted_as_real_per_cm": ["44i"]}}, "mechanism": "binding first: the metal takes a new group, beside its waters or in place of one, and the bond breaks afterwards", "lowest_path_found": [{"point": "the reactants' complex", "molecules": "HfZrH₁₂O₁₀ + F⁻", "free_energy_at_25_C_kJ_per_mol": {"ωB97M-V": -59.3, "PBE0-D3(BJ)": -38.0, "r²SCAN-D4": -58.3, "LC-ωPBE-D3(BJ)": -49.8, "ωB97M-V in C-PCM": -101.2}, "energy_without_thermal_terms_by_ωB97M-V_kJ_per_mol": -150.3, "centre": "Hf6", "centre's_charge": 1.68, "centre's_neighbours": [{"atoms": "Hf6–O5", "group": "O(Zr), which leaves", "length_ang": 2.049, "bond_order": 0.73, "charge": -0.86, "hydrogen_bonds_accepted": 0}, {"atoms": "Hf6–O7", "group": "OH", "length_ang": 2.034, "bond_order": 0.78, "charge": -0.9, "hydrogen_bonds_accepted": 0, "angle_from_the_leaving_atom": 93}, {"atoms": "Hf6–O8", "group": "OH", "length_ang": 2.058, "bond_order": 0.73, "charge": -0.93, "hydrogen_bonds_accepted": 0, "angle_from_the_leaving_atom": 164}, {"atoms": "Hf6–O9", "group": "OH₂", "length_ang": 2.332, "bond_order": 0.31, "charge": -0.74, "hydrogen_bonds_accepted": 0, "angle_from_the_leaving_atom": 82}, {"atoms": "Hf6–O11", "group": "OH", "length_ang": 2.028, "bond_order": 0.8, "charge": -0.89, "hydrogen_bonds_accepted": 0, "angle_from_the_leaving_atom": 96}, {"atoms": "Hf6–O12", "group": "OH₂", "length_ang": 2.347, "bond_order": 0.3, "charge": -0.75, "hydrogen_bonds_accepted": 0, "angle_from_the_leaving_atom": 85}]}, {"point": "saddle 1", "what": "Between the two ends of its descents, Hf6–F10 forms.", "unstable_mode_per_cm": "110i", "that_mode_mostly_changes": ["Hf6–F10"], "free_energy_at_25_C_kJ_per_mol": {"ωB97M-V": -39.0, "PBE0-D3(BJ)": -13.5, "r²SCAN-D4": -38.1, "LC-ωPBE-D3(BJ)": -30.3, "ωB97M-V in C-PCM": -85.8}, "energy_without_thermal_terms_by_ωB97M-V_kJ_per_mol": -129.5, "centre": "Hf6", "centre's_charge": 1.76, "centre's_neighbours": [{"atoms": "Hf6–O5", "group": "OH(Zr), which leaves", "length_ang": 2.187, "bond_order": 0.46, "charge": -0.83, "hydrogen_bonds_accepted": 0}, {"atoms": "Hf6–O7", "group": "OH", "length_ang": 2.039, "bond_order": 0.79, "charge": -0.9, "hydrogen_bonds_accepted": 0, "angle_from_the_leaving_atom": 164}, {"atoms": "Hf6–O8", "group": "OH", "length_ang": 2.101, "bond_order": 0.61, "charge": -0.89, "hydrogen_bonds_accepted": 1, "angle_from_the_leaving_atom": 80}, {"atoms": "Hf6–O9", "group": "OH", "length_ang": 1.999, "bond_order": 0.87, "charge": -0.87, "hydrogen_bonds_accepted": 0, "angle_from_the_leaving_atom": 93}, {"atoms": "Hf6–F10", "group": "F", "length_ang": 3.073, "bond_order": 0.08, "charge": -0.7, "hydrogen_bonds_accepted": 3, "angle_from_the_leaving_atom": 77}, {"atoms": "Hf6–O12", "group": "OH", "length_ang": 2.034, "bond_order": 0.77, "charge": -0.92, "hydrogen_bonds_accepted": 0, "angle_from_the_leaving_atom": 91}]}, {"point": "intermediate 1", "what": "an intermediate with the bond whole, and a new group other than water on the metal", "molecules": "HfZrH₁₂O₁₀F⁻", "free_energy_at_25_C_kJ_per_mol": {"ωB97M-V": -121.8, "PBE0-D3(BJ)": -89.5, "r²SCAN-D4": -114.0, "LC-ωPBE-D3(BJ)": -113.6, "ωB97M-V in C-PCM": -183.1}, "energy_without_thermal_terms_by_ωB97M-V_kJ_per_mol": -198.8, "centre": "Hf6", "centre's_charge": 1.73, "centre's_neighbours": [{"atoms": "Hf6–O5", "group": "OH(Zr), which leaves", "length_ang": 2.179, "bond_order": 0.47, "charge": -0.83, "hydrogen_bonds_accepted": 0}, {"atoms": "Hf6–O7", "group": "OH₂", "length_ang": 2.284, "bond_order": 0.34, "charge": -0.74, "hydrogen_bonds_accepted": 0, "angle_from_the_leaving_atom": 80}, {"atoms": "Hf6–O8", "group": "OH", "length_ang": 2.1, "bond_order": 0.6, "charge": -0.88, "hydrogen_bonds_accepted": 1, "angle_from_the_leaving_atom": 83}, {"atoms": "Hf6–F10", "group": "F", "length_ang": 2.036, "bond_order": 0.6, "charge": -0.62, "hydrogen_bonds_accepted": 0, "angle_from_the_leaving_atom": 87}, {"atoms": "Hf6–O11", "group": "OH", "length_ang": 2.03, "bond_order": 0.81, "charge": -0.89, "hydrogen_bonds_accepted": 0, "angle_from_the_leaving_atom": 98}, {"atoms": "Hf6–O12", "group": "OH", "length_ang": 2.034, "bond_order": 0.79, "charge": -0.9, "hydrogen_bonds_accepted": 0, "angle_from_the_leaving_atom": 164}], "imaginary_modes_counted_as_real_per_cm": ["47i"]}, {"point": "saddle 2", "what": "Between the two ends of its descents, Hf6–O5 breaks.", "unstable_mode_per_cm": "74i", "that_mode_mostly_changes": ["O5–Hf6"], "free_energy_at_25_C_kJ_per_mol": {"ωB97M-V": -65.1, "PBE0-D3(BJ)": -39.3, "r²SCAN-D4": -63.1, "LC-ωPBE-D3(BJ)": -56.1, "ωB97M-V in C-PCM": -120.1}, "energy_without_thermal_terms_by_ωB97M-V_kJ_per_mol": -150.3, "centre": "Hf6", "centre's_charge": 1.8, "centre's_neighbours": [{"atoms": "Hf6–O5", "group": "OH(Zr), which leaves", "length_ang": 3.14, "bond_order": 0.07, "charge": -0.9, "hydrogen_bonds_accepted": 0}, {"atoms": "Hf6–O7", "group": "OH", "length_ang": 2.001, "bond_order": 0.86, "charge": -0.87, "hydrogen_bonds_accepted": 0, "angle_from_the_leaving_atom": 173}, {"atoms": "Hf6–O8", "group": "OH", "length_ang": 2.055, "bond_order": 0.69, "charge": -0.9, "hydrogen_bonds_accepted": 1, "angle_from_the_leaving_atom": 61}, {"atoms": "Hf6–O9", "group": "OH", "length_ang": 2.083, "bond_order": 0.63, "charge": -0.87, "hydrogen_bonds_accepted": 1, "angle_from_the_leaving_atom": 77}, {"atoms": "Hf6–F10", "group": "F", "length_ang": 2.022, "bond_order": 0.63, "charge": -0.61, "hydrogen_bonds_accepted": 0, "angle_from_the_leaving_atom": 83}, {"atoms": "Hf6–O12", "group": "OH", "length_ang": 2.084, "bond_order": 0.63, "charge": -0.88, "hydrogen_bonds_accepted": 1, "angle_from_the_leaving_atom": 84}]}, {"point": "the products' complex", "molecules": "HfH₇O₅F + ZrH₅O₅⁻", "free_energy_at_25_C_kJ_per_mol": {"ωB97M-V": -73.1, "PBE0-D3(BJ)": -52.4, "r²SCAN-D4": -73.2, "LC-ωPBE-D3(BJ)": -66.8, "ωB97M-V in C-PCM": -126.3}, "energy_without_thermal_terms_by_ωB97M-V_kJ_per_mol": -150.6, "centre": "Hf6", "centre's_charge": 1.74, "centre's_neighbours": [{"atoms": "Hf6–O5", "group": "OH(Zr), which leaves", "length_ang": 4.244, "bond_order": 0, "charge": -0.9, "hydrogen_bonds_accepted": 0}, {"atoms": "Hf6–O7", "group": "OH", "length_ang": 2.058, "bond_order": 0.7, "charge": -0.88, "hydrogen_bonds_accepted": 1}, {"atoms": "Hf6–O8", "group": "OH₂", "length_ang": 2.268, "bond_order": 0.36, "charge": -0.73, "hydrogen_bonds_accepted": 0}, {"atoms": "Hf6–O9", "group": "OH", "length_ang": 2.032, "bond_order": 0.79, "charge": -0.9, "hydrogen_bonds_accepted": 0}, {"atoms": "Hf6–F10", "group": "F", "length_ang": 2.03, "bond_order": 0.61, "charge": -0.62, "hydrogen_bonds_accepted": 0}, {"atoms": "Hf6–O11", "group": "OH₂", "length_ang": 2.262, "bond_order": 0.36, "charge": -0.74, "hydrogen_bonds_accepted": 0}, {"atoms": "Hf6–O12", "group": "OH", "length_ang": 2.026, "bond_order": 0.79, "charge": -0.9, "hydrogen_bonds_accepted": 0}]}], "barrier": {"at_25_C_kJ_per_mol": {"ωB97M-V": 56.7, "PBE0-D3(BJ)": 50.1, "r²SCAN-D4": 51.0, "LC-ωPBE-D3(BJ)": 57.5, "ωB97M-V in C-PCM": 63.0}, "range_over_the_methods_kJ_per_mol": 12.9, "that_range_as_percent_of_ωB97M-V's_barrier": 23, "by_ωB97M-V_it_runs": "from intermediate 1 to saddle 2", "its_parts_by_ωB97M-V_kJ_per_mol": {"energy_in_a_vacuum": 45.6, "the_continuum": 2.9, "zero_point_energy": 4.5, "thermal_enthalpy": -4.1, "minus_T_times_entropy": 7.8}, "the_same_rise_by_the_structures'_B3LYP-D4_kJ_per_mol": 48.5}, "rates": [{"celsius": 25, "barrier_by_ωB97M-V_kJ_per_mol": 56.7, "log10_of_the_rate_per_second_with_1_mol_per_L_of_etchant": {"ωB97M-V": 2.9, "PBE0-D3(BJ)": 4.0, "r²SCAN-D4": 3.9, "LC-ωPBE-D3(BJ)": 2.7, "ωB97M-V in C-PCM": 1.8}}, {"celsius": 80, "barrier_by_ωB97M-V_kJ_per_mol": 58.1, "log10_of_the_rate_per_second_with_1_mol_per_L_of_etchant": {"ωB97M-V": 4.3, "PBE0-D3(BJ)": 5.2, "r²SCAN-D4": 5.1, "LC-ωPBE-D3(BJ)": 4.2, "ωB97M-V in C-PCM": 3.4}}], "other_minima": [{"point": "intermediate 2", "what": "an intermediate with the bond whole, and a new group other than water on the metal", "molecules": "HfZrH₁₂O₁₀F⁻", "free_energy_at_25_C_kJ_per_mol": {"ωB97M-V": -104.5, "PBE0-D3(BJ)": -73.6, "r²SCAN-D4": -99.6, "LC-ωPBE-D3(BJ)": -93.5, "ωB97M-V in C-PCM": -161.1}, "energy_without_thermal_terms_by_ωB97M-V_kJ_per_mol": -189.2, "centre": "Hf6", "centre's_charge": 1.68, "centre's_neighbours": [{"atoms": "Hf6–O5", "group": "O(Zr), which leaves", "length_ang": 2.046, "bond_order": 0.74, "charge": -0.85, "hydrogen_bonds_accepted": 0}, {"atoms": "Hf6–O7", "group": "OH₂", "length_ang": 2.331, "bond_order": 0.3, "charge": -0.74, "hydrogen_bonds_accepted": 0, "angle_from_the_leaving_atom": 83}, {"atoms": "Hf6–O8", "group": "OH", "length_ang": 2.084, "bond_order": 0.68, "charge": -0.95, "hydrogen_bonds_accepted": 0, "angle_from_the_leaving_atom": 167}, {"atoms": "Hf6–O9", "group": "OH", "length_ang": 2.121, "bond_order": 0.57, "charge": -0.89, "hydrogen_bonds_accepted": 1, "angle_from_the_leaving_atom": 87}, {"atoms": "Hf6–F10", "group": "F", "length_ang": 2.04, "bond_order": 0.59, "charge": -0.63, "hydrogen_bonds_accepted": 0, "angle_from_the_leaving_atom": 95}, {"atoms": "Hf6–O12", "group": "OH", "length_ang": 2.045, "bond_order": 0.76, "charge": -0.91, "hydrogen_bonds_accepted": 0, "angle_from_the_leaving_atom": 95}]}], "ways_into_side_wells": [{"from": "intermediate 1", "to": "intermediate 2", "point": "saddle 3", "what": "Between the two ends of its descents, H17 moves from O5 to O7.", "unstable_mode_per_cm": "1263i", "that_mode_mostly_changes": ["O5–H17", "O7–H17"], "free_energy_at_25_C_kJ_per_mol": {"ωB97M-V": -69.0, "PBE0-D3(BJ)": -44.8, "r²SCAN-D4": -71.8, "LC-ωPBE-D3(BJ)": -63.2, "ωB97M-V in C-PCM": -133.5}, "energy_without_thermal_terms_by_ωB97M-V_kJ_per_mol": -143.5, "centre": "Hf6", "centre's_charge": 1.74, "centre's_neighbours": [{"atoms": "Hf6–O5", "group": "O(Zr), which leaves", "length_ang": 2.144, "bond_order": 0.51, "charge": -0.89, "hydrogen_bonds_accepted": 1}, {"atoms": "Hf6–O7", "group": "OH₂", "length_ang": 2.293, "bond_order": 0.35, "charge": -0.86, "hydrogen_bonds_accepted": 0, "angle_from_the_leaving_atom": 63}, {"atoms": "Hf6–O8", "group": "OH", "length_ang": 2.045, "bond_order": 0.77, "charge": -0.9, "hydrogen_bonds_accepted": 0, "angle_from_the_leaving_atom": 157}, {"atoms": "Hf6–O9", "group": "OH", "length_ang": 2.07, "bond_order": 0.67, "charge": -0.86, "hydrogen_bonds_accepted": 1, "angle_from_the_leaving_atom": 93}, {"atoms": "Hf6–F10", "group": "F", "length_ang": 2.029, "bond_order": 0.62, "charge": -0.61, "hydrogen_bonds_accepted": 0, "angle_from_the_leaving_atom": 95}, {"atoms": "Hf6–O12", "group": "OH", "length_ang": 2.086, "bond_order": 0.63, "charge": -0.87, "hydrogen_bonds_accepted": 1, "angle_from_the_leaving_atom": 87}], "other_changing_bonds": [{"atoms": "O5–H17", "length_ang": 1.22, "bond_order": 0.39}, {"atoms": "O7–H17", "length_ang": 1.219, "bond_order": 0.41}]}], "net_reaction": {"about": "That bond's reaction with the neutral reagent, between separate molecules in the continuum with no explicit water, each at 1 mol/L but for water, which is pure. Against eight measured equilibria, ωB97M-V's net reactions are 28 kJ/mol (109%) too favourable for the four in which HF replaces a borate's OH, and 6 (47%) off on average for the rest. Against the NBS tables (Wagman et al., J. Phys. Chem. Ref. Data 11, Suppl. 2, 1982), ωB97M-V in SMD hydrates a lone HF 14 kJ/mol (43%) too weakly, and a water 4 kJ/mol (16%) too strongly, which by itself makes the side with HF too high.", "smiles": "F + [OH][Zr]([OH])([OH])[O][Hf]([OH])([OH])[OH] >> [OH][Hf]([OH])([OH])[F] + [OH][Zr]([OH])([OH])[OH]", "free_energy_at_25_C_kJ_per_mol": {"ωB97M-V": -51.3, "PBE0-D3(BJ)": -48.1, "r²SCAN-D4": -51.0, "LC-ωPBE-D3(BJ)": -54.0, "CCSD(T)": -41.0, "ωB97M-V in C-PCM": -48.9}, "energy_without_thermal_terms_by_ωB97M-V_kJ_per_mol": -28.4}, "other_saddles_or_held_points": {"about": "These are the structures' own B3LYP-D4 energies, with no thermal terms, above the reactants' complex. None is on the paths above.", "list": [{"between": ["the products' complex", "an intermediate with the bond whole, and a new group other than water on the metal"], "is_a_saddle": true, "energy_kJ_per_mol": 9.9, "changing_bonds_ang": ["Zr–O 2.46", "O–Hf 2.64"]}, {"between": ["the reactants' complex", "intermediate 2"], "is_a_saddle": true, "energy_kJ_per_mol": 28.4, "changing_bonds_ang": ["Hf–F 2.88"]}, {"between": ["intermediate 1", "an intermediate with the bond whole, and a new group other than water on the metal"], "is_a_saddle": true, "energy_kJ_per_mol": 31.0, "changing_bonds_ang": ["O–H 1.25", "O–H 1.18", "O–H 1.09", "O–H 1.38"]}]}, "starts_in_the_search": 10296, "series": ["Hf(OH)₃ bound to a metal through O, in which what changes is the group that leaves", "Hf(OH)₃–OZr(OH)₃ with each etchant"], "structures_ang": {"the separate cluster": ["O -1.975 -2.887 -0.229", "Zr -0.403 -1.790 -0.796", "O 0.072 -2.306 -2.667", "O 1.134 -1.965 0.451", "O -0.784 0.139 -0.648", "Hf 0.028 1.601 0.391", "O 1.458 0.674 1.455", "O -1.254 2.484 1.630", "O 0.825 2.914 -0.877", "H -2.356 -2.928 0.660", "H 0.867 -2.047 -3.155", "H 2.236 1.093 1.850", "H 1.419 -1.141 0.905", "H -2.195 2.296 1.750", "H 0.927 3.863 -0.720"], "the reactants' complex": ["O 1.962 -1.520 -0.884", "Zr 0.976 0.305 -1.951", "O 0.135 1.765 -3.079", "O -0.529 -1.073 -2.289", "O 0.746 1.023 -0.163", "Hf -0.773 0.997 1.212", "O -2.118 1.821 -0.072", "O -2.118 0.413 2.656", "O 0.742 -0.327 2.394", "F 0.755 -2.508 1.115", "O -0.160 2.631 2.245", "O -1.300 -1.104 0.309", "O 2.751 0.346 -2.936", "H 2.316 -2.228 -1.442", "H -0.668 2.244 -2.832", "H -1.221 -0.842 -2.925", "H -3.049 1.911 0.173", "H -2.484 -0.471 2.790", "H 0.480 -0.482 3.314", "H -0.634 -1.772 0.629", "H -0.589 2.929 3.058", "H -1.170 -1.114 -0.679", "H 0.832 -1.240 1.969", "H 3.618 0.260 -2.514", "H 1.501 -1.963 -0.101"], "saddle 1": ["O -1.195 -0.697 -3.213", "Zr -0.354 0.616 -1.950", "O 1.496 0.765 -2.719", "O -2.270 0.388 -0.634", "O 0.245 -0.985 -0.563", "Hf 0.796 -1.213 1.541", "O 1.283 -0.869 3.491", "O 2.021 0.413 1.022", "O 1.759 -2.932 1.212", "F -1.375 0.960 1.647", "O 0.230 1.853 -0.134", "O -1.105 -1.746 2.033", "O -1.136 2.312 -2.710", "H -2.007 -1.215 -3.138", "H -2.041 0.590 0.335", "H -2.997 0.983 -0.875", "H 2.074 -0.381 3.758", "H 2.486 0.858 1.745", "H 2.202 -3.428 1.915", "H 1.061 1.429 0.262", "H -0.426 1.686 0.607", "H -1.670 -0.953 2.069", "H -0.102 -1.826 -0.902", "H 2.249 0.202 -2.489", "H -1.225 3.188 -2.311"], "intermediate 1": ["O -0.422 -1.968 0.863", "Zr -1.924 -0.483 0.612", "O -3.209 -1.976 0.064", "O -3.127 1.020 -0.042", "O -0.177 0.862 0.818", "Hf 1.842 1.200 0.073", "O 1.877 -1.070 0.323", "O 0.936 0.939 -1.803", "O -1.180 -0.496 -1.605", "F 2.435 1.273 2.019", "O 1.775 3.228 0.027", "O 3.721 0.952 -0.668", "O -2.411 -0.241 2.562", "H 0.956 -1.502 0.529", "H -2.984 -2.916 0.052", "H -3.272 1.418 -0.910", "H 2.277 -1.579 -0.398", "H 1.486 0.758 -2.578", "H -0.976 -1.386 -1.931", "H 1.468 3.724 -0.743", "H -0.576 -2.869 0.546", "H 4.164 0.112 -0.842", "H -0.410 1.553 1.457", "H -1.936 -0.607 3.321", "H -0.330 0.056 -1.746"], "saddle 2": ["O 1.983 -2.628 -1.730", "Zr 1.527 -0.676 -1.375", "O 1.584 -0.051 -3.309", "O 3.447 -0.190 -0.845", "O -0.485 -0.965 -1.205", "Hf -2.268 0.440 0.965", "O -3.530 1.111 2.365", "O -2.204 -1.613 0.902", "O -1.369 2.036 -0.026", "F -3.655 0.388 -0.504", "O 1.352 -0.987 0.922", "O -0.528 0.362 2.108", "O 1.025 1.518 -0.839", "H 1.300 -3.293 -1.893", "H 1.406 0.854 -3.597", "H 3.852 -0.052 0.020", "H -3.270 1.198 3.293", "H -1.725 -2.089 1.595", "H -1.867 2.461 -0.740", "H 1.653 2.025 -0.305", "H 0.626 -0.470 1.409", "H 2.166 -0.864 1.433", "H -0.126 1.195 2.397", "H 0.090 1.753 -0.511", "H -0.987 -1.463 -0.531"], "the products' complex": ["O -1.616 0.475 3.959", "Zr -1.494 0.220 1.931", "O 0.545 0.793 2.073", "O -1.490 1.671 0.414", "O -1.063 -1.638 1.365", "Hf 1.484 -0.535 -1.846", "O -0.174 -1.577 -1.211", "O 0.330 1.354 -1.353", "O 0.825 -0.608 -3.767", "F 2.891 0.855 -2.306", "O 2.041 -0.273 0.331", "O 2.843 -2.038 -1.862", "O -3.530 0.157 1.735", "H -2.494 0.466 4.366", "H 0.800 1.718 2.195", "H -2.348 1.862 0.006", "H -0.944 -1.729 -1.775", "H -0.411 1.473 -0.649", "H 1.296 -0.214 -4.514", "H 2.526 -0.992 0.762", "H 1.439 0.173 1.048", "H 2.640 -2.951 -1.617", "H 0.816 2.191 -1.394", "H -0.724 -1.713 0.433", "H -4.190 0.860 1.674"], "intermediate 2": ["O -1.283 0.216 -1.419", "Zr 0.887 1.015 -1.014", "O 2.825 1.661 -0.980", "O 0.133 2.817 -1.605", "O 0.449 0.958 0.887", "Hf -0.482 -0.213 2.284", "O 0.498 -1.957 1.087", "O -1.365 -1.748 3.383", "O -2.106 -0.363 0.927", "F 1.175 -0.424 3.455", "O 0.917 0.700 -3.401", "O -1.212 1.365 3.360", "O 1.379 -1.021 -1.162", "H -1.324 -0.566 -1.990", "H 3.559 1.100 -0.695", "H -0.361 3.047 -2.402", "H -0.050 -2.746 0.960", "H -2.166 -2.207 3.100", "H -2.762 -1.066 1.023", "H 1.045 1.494 -3.944", "H 1.531 0.036 -3.755", "H -1.683 1.223 4.193", "H -1.683 -0.068 -0.516", "H 0.838 -1.681 0.169", "H 1.238 -1.573 -1.943"], "saddle 3": ["O 2.168 1.045 2.299", "Zr 0.519 1.496 1.204", "O -1.507 1.666 0.074", "O 1.224 3.243 0.451", "O 0.913 0.324 -0.430", "Hf 0.013 -1.108 -1.747", "O 2.196 -1.489 -1.157", "O -0.180 -2.865 -2.777", "O -1.742 -0.025 -1.926", "F 0.742 -0.267 -3.444", "O -0.390 -0.498 1.993", "O -0.713 -2.042 -0.029", "O -0.623 2.341 2.680", "H 2.264 0.251 2.843", "H -2.325 1.722 0.590", "H 1.732 3.312 -0.369", "H 1.810 -0.490 -0.577", "H -0.334 -3.718 -2.349", "H -1.913 0.470 -2.740", "H -0.580 -1.175 1.254", "H -1.186 -0.440 2.541", "H -1.152 -2.901 0.020", "H -1.677 1.036 -0.695", "H 2.323 -2.213 -0.526", "H -1.579 2.325 2.818"]}, "run_times": ["search by a learned potential (OrbMol-v2) plus a model of solvation (25 atoms): 725 s on 32 vCPUs (Intel Xeon).", "convergence of saddles, with the descents to their ends, by B3LYP-D4 in C-PCM water, in PySCF, 12 runs (25 atoms): 361 to 1,538 s each on 16 vCPUs (AMD EPYC, Intel Xeon).", "relaxation of the lowest candidates by B3LYP-D4 in C-PCM water, in PySCF, 8 runs (25 atoms): 430 to 1,224 s each on 16 vCPUs (AMD EPYC, Intel Xeon).", "search by a learned potential (OrbMol-v2) plus a model of solvation, 5 runs (10 to 25 atoms): 97 to 2,035 s each on 16 vCPUs (AMD EPYC, Intel Xeon).", "vibrations by B3LYP-D4 in C-PCM water, in PySCF, 8 runs (25 atoms): 620 to 1,130 s each on 32 vCPUs (AMD EPYC, Intel Xeon).", "def2-TZVPD single points in PySCF, in four functionals in SMD water, and in ωB97M-V also in C-PCM and a vacuum, 17 runs (25 atoms): 577 to 1,155 s each on 8 vCPUs (AMD EPYC, Intel Xeon).", "relaxation of the lowest candidates by B3LYP-D4 in C-PCM water, in PySCF (15 atoms): 397 s on 8 vCPUs (AMD EPYC).", "vibrations by B3LYP-D4 in C-PCM water, in PySCF (15 atoms): 376 s on 16 vCPUs (Intel Xeon).", "relaxation of the lowest candidates by B3LYP-D4 in C-PCM water, in PySCF, 4 runs (2 to 10 atoms): 12 to 149 s each on 4 vCPUs (AMD EPYC, Intel Xeon).", "vibrations by B3LYP-D4 in C-PCM water, in PySCF, 4 runs (2 to 10 atoms): 7 to 128 s each on 4 vCPUs (AMD EPYC, Intel Xeon).", "search by a learned potential (OrbMol-v2) plus a model of solvation, 3 runs (2 to 9 atoms): 11 to 249 s each on 4 vCPUs (AMD EPYC).", "def2-TZVPD single points in PySCF, in four functionals in SMD water, and in ωB97M-V also in C-PCM and a vacuum, 5 runs (2 to 15 atoms): 11 to 640 s each on 4 vCPUs (AMD EPYC, Intel Xeon)."]}